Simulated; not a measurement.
{"conductor": "CuAl2 (θ phase)", "grain_boundary": "asymmetric 31° boundary (-5 -3 4)/(-3 2 1)", "guest": "C", "series": ["C at the asymmetric 31° boundary (-5 -3 4)/(-3 2 1) of CuAl2 (θ phase)", "5.44 guests per nm² at the asymmetric 31° boundary (-5 -3 4)/(-3 2 1) of CuAl2 (θ phase)"], "method_of_the_energies": "Plane-wave PAW DFT in our DFT code, at 0 K, without vibrations or spin–orbit coupling. The periodic cell has 246 atoms, and two boundaries about 16 Å apart, which an inversion makes alike. r²SCAN relaxed its atoms (to 0.015 eV/Å, on a coarser mesh, and without the program's test for saddles) and its third vector. The energies are single points on a mesh of 18 k-points in the whole zone, in a single layer along the normal, with a Gaussian smearing of 0.15 eV extrapolated to none, and with the search for lower electronic states on. Those in PBEsol and RPBE are on r²SCAN's structures, scaled evenly to each method's own bulk volume. The plane waves fade out smoothly around 540 eV in r²SCAN, 510 eV in PBEsol and 510 eV in RPBE. The segregation energy is the mean cost of moving a guest to the boundary from the perfect crystal, so a negative one favours the boundary. In the perfect crystal the guest is taken as an added atom, and has the lowest of 3 forms that r²SCAN relaxed, in holes that a learned potential proposed. That cell is fixed, and has 144 sites and 66 k-points. Any of the host's formula units that are gained or lost count at the bulk's energy. The clean boundary has the same cutoffs and k-points.", "method_of_the_resistance": "Landauer transmission at zero bias between two semi-infinite perfect crystals, from plane-wave PAW DFT in our DFT code, in r²SCAN, PBEsol and LAK (the meta-GGA of Lebeda, Aschebrock and Kümmel), all on one structure. The junction's potential comes from a slab of 351 atoms, with about 15 Å or more of each crystal, k-points that span 38 Å or more, a Gaussian smearing of 0.1 eV and no search for lower electronic states. Each crystal's potential comes from a bulk run of its own. The plane waves fade out smoothly around 540 eV in r²SCAN, 510 eV in PBEsol and 570 eV in LAK. The conductance per area, G, is averaged over the electrons' energies at 300 K, with the atoms at rest, and is summed over 42 inequivalent k-points in r²SCAN, on a fixed mesh of 10×8. With G₁ and G₂ the perfect crystals' ballistic conductances, the specific resistance is 1/G − (1/G₁ + 1/G₂)/2, a formula that takes the arriving electrons' directions to be randomised. 1 fΩ m² is 10⁻¹⁵ Ω m². The junction is one boundary of the periodic cell, cut midway to the next on each side, and not relaxed again. The program's second, refined self-consistent run was left out.", "structure_found_by": "The clean boundary is the lowest that r²SCAN relaxed after a search on learned potentials. Each of its repeats was given 6 guests. 4 independent searches, and one more from their best, made 13,766 trials on the learned NEP89 and PET-MAD-XS, many with annealing, that varied the guests' places and the host's atoms. The learned PET-MAD ranked the best, and another learned potential annealed the lowest again. r²SCAN relaxed 20 candidates, and this is the lowest that ended soundly, as the relaxation's mesh ranked them. No larger repeat was tried, and the search kept the boundary to a layer about 10 Å thick. The host could rebuild, so the added resistance includes any change of the host's own form, and the segregation energy any gain that the clean boundary's search had missed.", "tests": "For three lone O and C atoms at such boundaries in Ru and Cu, finer meshes at the boundary changed the segregation energy by at most 0.025 eV (2.5%). A finer sum over k-points, with 15 Å of each crystal in place of 11, changed the added resistance by at most 3% of itself. Thicker grains weren't tested with a guest. Without one, grains about 1.7 times as thick changed the resistance by 7% in MoSi2, by 4% in Cu and by under 2% in seven other conductors. On 15 ordered grain boundaries in 11 conductors, 25 Å of each crystal in the slab changed the resistance by at most 0.5%. As a second code, SIESTA with TBtrans repeated 21 of our smaller general boundaries and faults in PBEsol, on the same structures and by the same formula. Of those, 9 had guests, and all were drawn at random. Our DFT code's whole resistance differed from SIESTA's by a median 0.9%, and by at most 19%.", "lab_check": "We found no usable measurement of what a known amount of an impurity adds to a boundary's resistance. On elemental metals' clean boundaries this method missed its lab check, as in earlier studies, since real polycrystals resisted up to several times as much. These energies haven't been compared with measurements.", "geometry": {"chosen": "At random, from the boundaries with unlike planes on the two sides that fit a small periodic cell, are turned by over 15° and lie over 10° from a symmetric one. It stands for a general boundary, but isn't a draw from a real film's.", "lower grain": {"plane": "(-5 -3 4)", "along_x": "[1 -3 -1]"}, "upper grain": {"plane": "(-3 2 1)", "along_x": "[-1 -1 -1]"}, "disorientation_deg": 31, "that_smallest_equivalent_rotation's_axis_from_the_boundary's_normal_deg": 90, "largest_strain_of_either_grain_in_the_plane_percent": 0.4, "r²SCAN_lattice_constants_A": [6.001, 6.001, 4.8]}, "doubts": ["Some of these results are doubtful; see the notes after them."], "guests_per_nm2": 5.44, "segregation_energy_eV": {"r²SCAN": -0.68, "PBEsol": -0.63, "RPBE": -0.56}, "resistance": {"r²SCAN": {"specific_resistance_fOhm_m2": 1.37, "conductance_per_fOhm_m2": 0.4129, "perfect_crystal's_ballistic_conductance_per_fOhm_m2": {"lower grain": 0.962, "upper grain": 0.933}, "percent_of_channels_reflected": {"lower grain": 57.1, "upper grain": 55.7}, "percent_that_must_reflect_for_want_of_a_channel_at_the_same_wavevector_of_this_cell": {"lower grain": 7.0, "upper grain": 4.0}, "change_in_the_resistance_on_every_other_k_point_percent": -1.5}, "PBEsol": {"specific_resistance_fOhm_m2": 1.28, "conductance_per_fOhm_m2": 0.4353, "perfect_crystal's_ballistic_conductance_per_fOhm_m2": {"lower grain": 0.995, "upper grain": 0.964}, "percent_of_channels_reflected": {"lower grain": 56.3, "upper grain": 54.9}, "percent_that_must_reflect_for_want_of_a_channel_at_the_same_wavevector_of_this_cell": {"lower grain": 6.0, "upper grain": 3.0}, "change_in_the_resistance_on_every_other_k_point_percent": 0.1}, "LAK": {"specific_resistance_fOhm_m2": 1.41, "conductance_per_fOhm_m2": 0.4022, "perfect_crystal's_ballistic_conductance_per_fOhm_m2": {"lower grain": 0.944, "upper grain": 0.915}, "percent_of_channels_reflected": {"lower grain": 57.4, "upper grain": 56.0}, "percent_that_must_reflect_for_want_of_a_channel_at_the_same_wavevector_of_this_cell": {"lower grain": 7.0, "upper grain": 4.0}, "change_in_the_resistance_on_every_other_k_point_percent": -1.7}}, "its_range_across_methods_as_percent_of_their_mean": 9.9, "resistivity_that_one_such_boundary_across_a_line_every_10_nm_would_add_uOhm_cm": {"r²SCAN": 13.7, "PBEsol": 12.8, "LAK": 14.1}, "the_clean_boundary": {"r²SCAN_energy_J_m2": 0.49, "specific_resistance_fOhm_m2": {"r²SCAN": 0.999, "PBEsol": 0.932, "LAK": 1.03}}, "added_resistance": {"fOhm_m2": {"r²SCAN": 0.367, "PBEsol": 0.345, "LAK": 0.376}, "as_percent_of_the_clean": {"r²SCAN": 36.7, "PBEsol": 37.0, "LAK": 36.4}, "agreement": "Every method has the resistance rise.", "fOhm_m2_on_every_other_k_point": {"r²SCAN": 0.34, "PBEsol": 0.33, "LAK": 0.347}}, "the_boundary": {"about": "In r²SCAN, against the perfect crystal with as many atoms. An atom is disturbed if its dozen or so nearest neighbours lie, as a root mean square, over 0.24 Å from their places on either side, where one of the wrong element counts as missing. Those counts, the distances and the holes are of the host's atoms alone. A guest's neighbours reach to 1.25 times its shortest bond to another element, allowing for the atoms' sizes.", "guests": [{"height_over_the_boundary's_plane_A": -1.3, "neighbours_A": [["Al", 1.98], ["Al", 2.01], ["Al", 2.02], ["Al", 2.11], ["Al", 2.14], ["Cu", 2.24]], "Voronoi_volume_A3": 9.8}, {"height_over_the_boundary's_plane_A": 0.4, "neighbours_A": [["Al", 2.0], ["Al", 2.0], ["Al", 2.0], ["Al", 2.01], ["Al", 2.09]], "Voronoi_volume_A3": 10.3}, {"height_over_the_boundary's_plane_A": 0.9, "neighbours_A": [["Al", 1.97], ["Al", 2.01], ["Al", 2.01], ["Al", 2.04], ["Al", 2.07]], "Voronoi_volume_A3": 10.2}, {"height_over_the_boundary's_plane_A": -2.0, "neighbours_A": [["Al", 2.0], ["Al", 2.01], ["Al", 2.02], ["Al", 2.18], ["Al", 2.22], ["Al", 2.28]], "Voronoi_volume_A3": 9.8}, {"height_over_the_boundary's_plane_A": -2.7, "neighbours_A": [["Al", 1.96], ["Al", 1.99], ["Al", 2.01], ["Al", 2.04], ["Al", 2.05]], "Voronoi_volume_A3": 10.0}, {"height_over_the_boundary's_plane_A": 1.7, "neighbours_A": [["Al", 1.96], ["Al", 1.99], ["Al", 2.0], ["Al", 2.0], ["Al", 2.02]], "Voronoi_volume_A3": 10.1}], "the_guest_in_the_bulk": {"sort": "an added atom", "neighbours_A": [["Al", 1.96], ["Al", 1.96], ["Al", 1.96], ["Al", 1.96]], "Voronoi_volume_A3": 10.9}, "with_the_guests": {"repeat's_area_A2": 110.3, "excess_volume_A3_per_A2": 0.33, "disturbed_atoms_per_nm2": 50.8, "thickness_of_their_layer_A": 8.8, "change_in_pairs_within_2.96_A_per_nm2": {"Al–Al": 17.2, "Al–Cu": -8.2, "Cu–Cu": 3.6}, "shortest_distances_A": {"Al–Al": {"here": 2.57, "in_the_bulk": 2.7}, "Al–Cu": {"here": 2.36, "in_the_bulk": 2.56}, "Cu–Cu": {"here": 2.35, "in_the_bulk": 2.4}}, "roomiest_hole's_distance_to_its_atoms_A": {"here": 2.37, "in_the_bulk": 1.85}}, "clean": {"repeat's_area_A2": 110.3, "excess_volume_A3_per_A2": 0.05, "disturbed_atoms_per_nm2": 42.6, "thickness_of_their_layer_A": 7.5, "change_in_pairs_within_2.96_A_per_nm2": {"Al–Al": 19.9, "Al–Cu": -2.7, "Cu–Cu": -0.9}, "shortest_distances_A": {"Al–Al": {"here": 2.62, "in_the_bulk": 2.7}, "Al–Cu": {"here": 2.34, "in_the_bulk": 2.56}, "Cu–Cu": {"here": 2.35, "in_the_bulk": 2.4}}, "roomiest_hole's_distance_to_its_atoms_A": {"here": 2.13, "in_the_bulk": 1.85}}}, "structure": {"repeat_in_the_plane_A": [[9.7691, 0.0, 0.0], [3.799, 11.289, 0.0]], "lower_crystal": {"fills_the_heights_below_A": 0.0, "vectors_A": [[-9.7691, 0.0, 0.0], [-3.799, -11.289, 0.0], [3.1029, 3.6834, 0.7826]], "atoms_A": [["Cu", 10.455, 4.427, 2.738], ["Cu", 9.874, 6.146, 4.306], ["Al", 7.407, 4.382, -0.218], ["Al", 11.671, 6.669, 2.565], ["Al", 10.498, 5.018, 0.249], ["Al", 8.58, 6.032, 2.099]]}, "atoms_between_A": [["Al", 6.15, 6.887, 0.211], ["Al", 10.491, 5.01, 0.26], ["Cu", 11.731, 10.332, 0.376], ["Cu", 4.94, 4.663, 0.438], ["Al", 10.491, 8.103, 0.472], ["Al", 6.157, 9.921, 0.494], ["Al", 9.285, 10.592, 0.996], ["Al", 3.807, 8.677, 1.017], ["Cu", 8.042, 8.343, 1.127], ["Cu", 1.246, 2.693, 1.201], ["Al", 9.802, 0.463, 1.348], ["Al", 5.502, 2.367, 1.371], ["Al", 3.156, 1.076, 1.786], ["Al", 8.568, 2.999, 1.815], ["Cu", 7.36, 0.766, 1.981], ["Cu", 4.328, 6.345, 2.016], ["Al", 8.541, 6.007, 2.024], ["Al", 3.135, 4.121, 2.181], ["Al", 11.623, 6.693, 2.417], ["Al", 6.198, 4.769, 2.659], ["Cu", 7.463, 10.042, 2.687], ["Cu", 10.464, 4.415, 2.801], ["Al", 6.225, 7.828, 2.843], ["Al", 11.72, 9.749, 2.854], ["Al", 4.987, 10.324, 3.313], ["Al", 9.369, 8.533, 3.326], ["Cu", 3.793, 8.112, 3.488], ["Cu", 6.81, 2.474, 3.602], ["Al", 1.229, 2.02, 3.63], ["Al", 5.564, 0.19, 3.704], ["Al", 4.284, 2.69, 4.128], ["Cu", 9.802, 6.278, 4.129], ["Al", 8.671, 0.863, 4.218], ["Cu", 3.091, 0.432, 4.236], ["Al", 8.707, 3.98, 4.55], ["Al", 4.094, 5.744, 4.595], ["Al", 7.415, 6.486, 4.798], ["Al", 11.701, 7.673, 5.068], ["Cu", 12.937, 9.801, 5.094], ["Cu", 6.195, 4.216, 5.168], ["Al", 7.451, 9.45, 5.193], ["Al", 1.592, 4.196, 5.194], ["Al", 5.116, 8.269, 5.674], ["Al", 10.465, 10.106, 5.754], ["C", 2.44, 5.867, 5.775], ["Cu", 2.512, 2.051, 5.916], ["Cu", 9.323, 7.916, 5.921], ["Al", 6.669, 1.707, 5.995], ["Al", 5.093, 11.142, 6.017], ["Al", 4.33, 0.476, 6.509], ["C", 9.649, 4.203, 6.546], ["Cu", 5.659, 6.051, 6.594], ["Cu", 8.545, 0.28, 6.71], ["Al", 4.399, 3.447, 6.77], ["Al", 9.888, 2.245, 6.845], ["Al", 10.481, 6.013, 6.864], ["Al", 7.824, 4.782, 7.162], ["C", 6.456, 3.302, 7.198], ["Al", 7.418, 7.47, 7.433], ["Al", 3.378, 6.003, 7.521], ["Al", 3.334, 9.429, 7.571], ["Cu", 8.443, 9.608, 7.588], ["Cu", 10.233, 11.151, 8.028], ["Al", 10.564, 8.436, 8.205], ["Cu", 4.985, 7.668, 8.254], ["Al", 2.662, 1.881, 8.333], ["Al", 6.054, 9.846, 8.417], ["Al", 7.443, 2.017, 8.599], ["Al", 10.476, 3.968, 8.66], ["C", 9.402, 2.297, 8.882], ["Al", 5.75, 4.065, 8.885], ["Cu", 3.267, 4.057, 9.019], ["Al", 0.2, 0.415, 9.233], ["C", 2.201, 0.302, 9.422], ["Cu", 11.532, 6.036, 9.429], ["Cu", 6.929, 6.106, 9.483], ["Al", 8.043, 11.256, 9.557], ["Cu", 11.772, 10.351, 9.841], ["Al", 8.146, 8.344, 9.877], ["Al", 3.184, 8.134, 9.932], ["C", 6.38, 2.669, 10.164], ["Al", 9.235, 5.806, 10.384], ["Al", 4.467, 5.824, 10.413], ["Cu", 5.715, 8.029, 10.547], ["Cu", 10.557, 7.955, 10.601], ["Al", 4.463, 2.593, 10.682], ["Al", 9.502, 2.704, 10.85], ["Al", 2.038, 3.967, 11.171], ["Al", 6.791, 1.003, 11.22], ["Al", 7.091, 4.149, 11.237], ["Cu", 9.468, 9.992, 11.245], ["Cu", 4.378, 9.874, 11.306], ["Al", 1.983, 0.763, 11.399], ["Cu", 9.216, 0.534, 11.996], ["Al", 6.937, 9.606, 12.044], ["Cu", 4.419, 0.531, 12.112], ["Al", 11.804, 6.527, 12.18], ["Al", 11.778, 9.563, 12.204], ["Al", 6.921, 6.644, 12.232], ["Al", 4.409, 7.764, 12.722], ["Al", 9.317, 7.807, 12.744], ["Cu", 3.241, 2.485, 12.852], ["Al", 4.46, 4.741, 12.926], ["Cu", 8.107, 2.467, 12.936], ["Al", 9.324, 4.705, 12.95], ["Al", 0.775, 2.184, 13.572], ["Cu", 2.012, 4.429, 13.623], ["Al", 5.662, 2.175, 13.661], ["Cu", 6.881, 4.435, 13.663], ["Al", 4.552, 10.451, 13.774], ["Al", 9.473, 10.426, 13.818], ["Al", 3.133, 0.348, 14.288], ["Al", 8.037, 0.37, 14.303], ["Cu", 10.563, 6.339, 14.431], ["Cu", 5.686, 6.37, 14.457], ["Al", 6.957, 8.584, 14.514], ["Al", 11.836, 8.529, 14.617], ["Al", 3.256, 6.079, 15.105], ["Al", 8.129, 6.076, 15.151], ["Cu", 4.519, 8.32, 15.213], ["Cu", 9.386, 8.276, 15.228], ["Al", 3.277, 2.99, 15.351], ["Al", 8.167, 3.013, 15.391]], "upper_crystal": {"fills_the_heights_above_A": 15.618, "vectors_A": [[-4.8846, 0.0, 0.0], [1.0856, -11.289, 0.0], [-2.3837, 3.8727, 1.57]], "atoms_A": [["Cu", 10.587, 6.358, 14.442], ["Cu", 9.398, 8.296, 15.225], ["Al", 8.165, 3.004, 15.369], ["Al", 9.319, 7.777, 12.728], ["Al", 9.338, 4.711, 12.944], ["Al", 8.146, 6.07, 15.153]]}}, "notes_on_the_results": {"doubts": ["The host has changed its form, which the added resistance includes. With the guests taken out again, r²SCAN relaxes it to 1.22 eV a repeat above the clean form, where it has 0.985 fΩ m² against the clean form's 0.999.", "Fewer than two of the independent searches ended on a form that r²SCAN puts within 0.03 J/m² of this one, so a lower one may well exist."]}, "run_times": ["search for the boundary's low forms, on the learned potentials NEP89, PET-MAD-XS and PET-MAD, 5 runs: 5,640 to 5,717 s each on 32 vCPUs (AMD EPYC, Intel Xeon).", "anneals by molecular dynamics, and relaxations with a learned potential, and not DFT, 2 runs (246 to 252 atoms): 660 to 662 s each on one shared H100.", "r²SCAN relaxation of a form of the boundary, in our DFT code, 20 runs (246 to 252 atoms): 14 to 21 s each on one H100.", "r²SCAN single points of the grains' perfect crystals, in our DFT code (6 atoms): 6 s on one H200.", "r²SCAN relaxation of the clean boundary, in our DFT code (234 atoms): 15 s on one H200.", "relaxations of the guest in the perfect crystal's holes, on the learned potential PET-MAD (145 atoms): 121 s on 32 vCPUs (AMD EPYC).", "r²SCAN relaxation of the guest in the perfect crystal, in our DFT code, 3 runs (145 atoms): 13 to 15 s each on one H200.", "r²SCAN single point of the perfect supercell, in our DFT code, 2 runs (144 atoms): 9 to 60 s each on one H200.", "r²SCAN single point of the guest in the perfect crystal, in our DFT code (145 atoms): 52 s on one H200.", "PBEsol relaxation of the bulk, in our DFT code (6 atoms): 36 s on 16 vCPUs (AMD EPYC).", "PBEsol single point of the guest in the perfect crystal, in our DFT code (145 atoms): 30 s on one H200.", "PBEsol single point of the perfect supercell, in our DFT code (144 atoms): 23 s on one H200.", "RPBE relaxation of the bulk, in our DFT code (6 atoms): 35 s on 16 vCPUs (AMD EPYC).", "RPBE single point of the guest in the perfect crystal, in our DFT code (145 atoms): 40 s on one H200.", "RPBE single point of the perfect supercell, in our DFT code (144 atoms): 26 s on one H200.", "r²SCAN single point of the bicrystal with its guests, in our DFT code (246 atoms): 53 s on one H100.", "r²SCAN single points of the grains' perfect crystals, in our DFT code (6 atoms): 16 s on one H100.", "PBEsol single point of the bicrystal with its guests, in our DFT code (246 atoms): 32 s on one H100.", "PBEsol single points of the grains' perfect crystals, in our DFT code (6 atoms): 13 s on one H100.", "RPBE single point of the bicrystal with its guests, in our DFT code (246 atoms): 37 s on one H100.", "RPBE single points of the grains' perfect crystals, in our DFT code (6 atoms): 15 s on one H100.", "r²SCAN single point of the bicrystal, in our DFT code (234 atoms): 45 s on one H100.", "PBEsol single point of the bicrystal, in our DFT code (234 atoms): 30 s on one H100.", "RPBE single point of the bicrystal, in our DFT code (234 atoms): 33 s on one H100.", "r²SCAN transmission in our DFT code, 3 runs (345 to 351 atoms): 145 to 177 s each on one H100.", "PBEsol transmission in our DFT code, 2 runs (345 to 351 atoms): 131 to 134 s each on one H100.", "LAK transmission in our DFT code, 2 runs (345 to 351 atoms): 161 to 187 s each on one H100.", "r²SCAN relaxation of the boundary with its guests taken out again, in our DFT code (234 atoms): 15 s on one H100."]}